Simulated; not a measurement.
{"formula": "ScFe3Rh4", "space_group": "P4/mmm", "property": "relaxed structure and formation energy", "method": {"name": "r²SCAN", "program": "dft", "known_error": "On magnetic metals in our tests, it missed measured formation enthalpies by 0.08 eV per atom and volumes by 2% on average. Its competing phases and elements may have used any of our builds. Put on one zero, their energies agreed within 0.13 meV per atom in nine of ten, but about one magnetic run in fifty ended in another state."}, "notes": ["A learned potential took the relaxation's first steps, and DFT finished it. No distortion of lower symmetry was looked for, except any that an order of spins or orbitals brings, so the crystal may be unstable against one.", "The hull is built from a list of measured and predicted phases of these elements, in the same method. Most of those were relaxed by a learned potential and then loosely by DFT, which in a few left the potential's cell as it was.", "In our tests the cohesive energies of 22 transition metals missed by 0.4 eV per atom on average, and a compound carries its elements' errors in proportion.", "The states at the Fermi level are averaged over about 0.1 eV.", "A label such as Fe1 counts that element's sites, in the structure's order.", "The formation energy is relative to hcp Sc (ferromagnetic in r²SCAN, unlike the real metal; the moments lower that metal by about 40 meV per Sc atom), ferromagnetic bcc Fe and fcc Rh.", "Our list of phases has no other structure of this formula, so none was compared.", "r²SCAN puts the magnetic metals Cr, Fe and Co too low in energy beside many of their compounds, so one that has been made can seem unstable, most of all where that element is among its competing phases. In our tests, the formation energies of CoSb, Co₂P, Zr₂Co, HfCo₂, FeGe, FeSi and Cr₃Si lay about 0.1 to 0.2 eV per atom above measured ones, but those of Pt's alloys with Cr or Fe (CrPt₃, FePt, FePt₃ and Fe₃Pt) lay about as far below.", "The calculation leaves out spin–orbit coupling, which is strong on Rh, and can change or remove the moments, and with them the order and any gap.", "r²SCAN can give a metal moments that are too large, or that the real one lacks, and can choose the wrong order."], "values": {"formation_energy_eV_per_atom": -0.415, "energy_above_hull_meV_per_atom": 30, "cohesive_energy_eV_per_atom": 5.39, "band_gap_eV": 0.0, "states_at_fermi_level_per_eV_per_atom": 0.67, "unenhanced_sommerfeld_coefficient_mJ_per_K2_per_mol_of_atoms": 1.58, "density_g_per_cm3": 9.18, "volume_Å3_per_atom": 14.12, "magnetic_order": "ferromagnetic", "kind_of_order_is_decided_in_this_method": true, "net_moment_μB_per_formula_unit": 13.33, "dimensions_of_bonding": 3, "is_polar": false, "nearest_neighbours_Å": {"Fe–Rh": 2.6, "Sc–Rh": 2.67}, "neighbours": {"Sc": "8 Rh at 2.67 Å and 6 Fe (4 at 3.04 and 2 at 3.05 Å)", "Fe1": "8 Rh at 2.60 Å, 4 Fe at 3.04 Å and 2 Sc at 3.05 Å", "Fe2": "8 Rh at 2.67 Å, 4 Sc at 3.04 Å and 2 Fe at 3.05 Å", "Fe3": "8 Rh at 2.60 Å and 6 Fe (4 at 3.04 and 2 at 3.05 Å)", "Rh": "6 Fe (4 at 2.60 and 2 at 2.67 Å), 2 Sc at 2.67 Å and 5 Rh (1 at 2.92 and 4 at 3.04 Å)"}, "lowest_mixture_of_other_formulas": [{"formula": "FeRh", "space_group": "Pm-3m", "share_of_atoms": 0.75, "formation_energy_eV_per_atom": -0.235, "structure_is_from": "the Materials Project"}, {"formula": "ScRh", "space_group": "Pm-3m", "share_of_atoms": 0.25, "formation_energy_eV_per_atom": -1.075, "structure_is_from": "the Materials Project"}], "energy_above_that_mixture_meV_per_atom": 30}, "structure": {"cell": {"a": 4.304, "c": 6.095}, "sites": [["Sc", "1a", 0, 0, 0], ["Fe", "1b", 0, 0, 0.5], ["Fe", "1c", 0.5, 0.5, 0], ["Fe", "1d", 0.5, 0.5, 0.5], ["Rh", "4i", 0, 0.5, 0.2602]], "relaxed_in": "r²SCAN", "before_relaxation": {"source": "a calculated one from the Alexandria database", "space_group": "P4/mmm", "cell": {"a": 4.334, "c": 6.117}, "sites": [["Sc", "1a", 0, 0, 0], ["Fe", "1b", 0, 0, 0.5], ["Fe", "1c", 0.5, 0.5, 0], ["Fe", "1d", 0.5, 0.5, 0.5], ["Rh", "4i", 0, 0.5, 0.2596]]}}, "run_times": {"relaxation_and_ground_state": ["The learned potential PET-OMat, first guess at the structure, which DFT may not use (8 atoms): 8 s on 4 vCPUs (Intel Xeon).", "r²SCAN single point, 14 runs: from 7 s (8 atoms, 96 k-points, spin-polarised) to 35 s (16 atoms, 196 k-points, spin-polarised, light settings) on 4 vCPUs (AMD EPYC), summing to 4.2 min.", "r²SCAN single point, 7 runs (16 atoms, spin-polarised): from 10 s (200 k-points, light settings) to 24 s (250 k-points, light settings) on 16 vCPUs (AMD EPYC), summing to 2.0 min.", "r²SCAN relaxation, 4 runs (spin-polarised): from 10 s (8 atoms, 360 k-points, 4 steps) to 32 s (16 atoms, 180 k-points, 7 steps) on 16 vCPUs (AMD EPYC), summing to 73 s.", "r²SCAN single point with band energies (8 atoms, 768 k-points, bands at 193 k-points, spin-polarised): 18 s on 16 vCPUs (AMD EPYC).", "Together these used 74 vCPU-minutes."]}}